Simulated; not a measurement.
{"formula": "BaSrCu2S2F2", "space_group": "P4mm", "property": "Seebeck coefficient against doping and temperature", "of": {"carriers": "holes"}, "method": {"name": "Boltzmann equation at a constant relaxation time, on r²SCAN's bands with spin–orbit coupling", "program": "The DFT code and BoltzTraP2 26.3.1", "known_error": "In our only tests with gaps over 1 eV in r²SCAN, on three oxides and TiCoSb, whose gaps reach 2.2 eV, it fell short of all 14 measured coefficients, typically by a third. Our checks add no k-points between the lines that a note describes, so a value can occasionally be off by several times what they show, above all where many bands cross near an edge, as in a supercell."}, "notes": ["Each mass is that of one parabolic band with as many holes and the same conductivity or Seebeck coefficient.", "While one sign of carrier conducts, the coefficient depends on how the relaxation time changes with energy, and not on its length. The second set of values has scattering in proportion to the density of states, which in doped crystals missed measurements by more, nearly always falling short, and sometimes had the wrong sign.", "The highest power factor is sought among the dopings of 10¹⁷ to 10²¹ per cm³ that give the coefficient the carriers' own sign, and leave the Fermi level within 0.5 eV of the gap.", "Doping only moves the Fermi level in the static crystal's bands, which is crude at 10²¹ per cm³. Phonon drag and polarons are left out, and whether the crystal can be so doped or so heated isn't calculated.", "The remaining notes are on the crystal's structure and ground state.", "r²SCAN puts Cu's and Ag's filled d levels too high, so such a compound's gap is typically 0.6 to 1.1 eV too narrow, and can close."], "caution": "Some of these results are doubtful; see the notes after them.", "structure": {"cell": {"a": 4.012, "c": 8.879}, "sites": [["Ba", "1a", 0, 0, 0], ["Sr", "1b", 0.5, 0.5, 0.3485], ["Cu", "2c", 0.5, 0, 0.6664], ["S", "1a", 0, 0, 0.5169], ["S", "1b", 0.5, 0.5, 0.8195], ["F", "2c", 0.5, 0, 0.1887]], "relaxed_in": "r²SCAN", "starting_structure": "a calculated one from the Open Quantum Materials Database"}, "values": {"net_doping_per_cm3": [1e+18, 1e+19, 1e+20, 1e+21], "seebeck_coefficient_microvolt_per_K": {"300 K": [651, 453, 257, 75], "600 K": [715, 516, 318, 124], "900 K": [750, 551, 353, 157]}, "seebeck_coefficient_with_scattering_by_density_of_states_microvolt_per_K": {"300 K": [614, 417, 228, 62], "600 K": [691, 492, 295, 104], "900 K": [724, 526, 327, 129]}, "seebeck_coefficient_by_axis_microvolt_per_K": {"a": {"300 K": [651, 453, 257, 75], "600 K": [715, 516, 318, 124], "900 K": [750, 551, 353, 157]}, "c": {"300 K": [566, 368, 180, 97], "600 K": [699, 501, 310, 166], "900 K": [782, 584, 390, 214]}}, "conductivity_over_relaxation_time_1e18_per_ohm_m_s": {"300 K": [0.018, 0.18, 1.8, 17], "600 K": [0.017, 0.17, 1.6, 15], "900 K": [0.015, 0.15, 1.5, 14]}, "conductivity_over_relaxation_time_by_axis_1e18_per_ohm_m_s": {"a": {"300 K": [0.026, 0.26, 2.6, 25], "600 K": [0.025, 0.25, 2.5, 23], "900 K": [0.022, 0.22, 2.2, 20]}, "c": {"300 K": [0.00012, 0.0012, 0.0095, 0.048], "600 K": [7.1e-05, 0.00071, 0.0068, 0.059], "900 K": [6.7e-05, 0.00067, 0.0066, 0.065]}}, "undoped_seebeck_coefficient_microvolt_per_K": {"900 K": -638}, "undoped_seebeck_coefficient_with_scattering_by_density_of_states_microvolt_per_K": {"900 K": -1079}, "undoped_seebeck_coefficient_by_axis_microvolt_per_K": {"a": {"900 K": -612}, "c": {"900 K": -1250}}, "undoped_conductivity_over_relaxation_time_1e18_per_ohm_m_s": {"900 K": 4.4e-05}, "undoped_conductivity_over_relaxation_time_by_axis_1e18_per_ohm_m_s": {"a": {"900 K": 6.4e-05}, "c": {"900 K": 5.4e-06}}, "undoped_carriers_of_each_sign_per_cm3": {"900 K": 690000000000000.0}, "fermi_level_below_the_valence_band_top_eV": {"300 K": [-0.13, -0.07, -0.01, 0.1], "600 K": [-0.31, -0.19, -0.07, 0.09], "900 K": [-0.51, -0.34, -0.15, 0.06]}, "conductivity_mass_in_electron_masses": {"300 K": [1.6, 1.6, 1.6, 1.7], "600 K": [1.7, 1.7, 1.7, 1.8], "900 K": [1.9, 1.9, 1.9, 2.1]}, "seebeck_mass_in_electron_masses": {"300 K": [3.4, 3.4, 3.3, 2.6], "600 K": [2.8, 2.8, 2.7, 2.3], "900 K": [2.4, 2.4, 2.4, 2.2]}, "highest_power_factor_over_relaxation_time_1e10_W_per_m_K2_s": {"300 K": 15, "600 K": 26, "900 K": 34}, "doping_at_that_power_factor_per_cm3": {"300 K": 3e+20, "600 K": 5e+20, "900 K": 7e+20}, "seebeck_coefficient_at_that_power_factor_microvolt_per_K": {"300 K": 163, "600 K": 174, "900 K": 182}, "gap_of_these_bands_eV": 2.01}, "ground_state": {"method": "r²SCAN", "program": "dft", "energy_above_hull_meV_per_atom": 8, "magnetic_order": "none"}, "notes_on_the_results": {"notes": ["The bands have a gap of 2.01 eV, against a gap of 2.02 eV without spin–orbit coupling.", "Within 0.3 eV of their top, the valence bands have maxima at Γ (one valley) and at Γ (one valley, 0.03 eV lower).", "The sums count the calculated bands' states within 1.2 eV of the band edges, with BoltzTraP2's limit on the Fermi function's argument (fd._FD_XMAX) set to 60. For the second set, our script finds the mean squared velocity at each energy in bins of 0.005 meV, on up to eight randomly shifted k-meshes.", "BoltzTraP2 interpolated the bands from 263 k-points that symmetry leaves distinct, and misses further points near the edges by about 1 meV. The crystal's lattice planes lie up to 8.9 Å apart, so each k-point near a band edge was put on a line of 12 across the zone, at right angles to those planes. As a check, the sums were repeated with lines of half as many, and with a Fourier series that is smoother from one line to the next, each time with other random shifts. That changes the given tables of Seebeck coefficients and conductivities by 2% or less, with a coefficient's size taken as at least 86 μV/K and at most 500.", "The undoped values hang on the gap, and the coefficient above all on the assumption that electrons and holes have the same relaxation time. At 900 K they hold only for a perfect crystal, since a real one's defects can outnumber so few carriers. At 300 and 600 K so few carriers cross the gap that they aren't given.", "The values without an axis are for grains of all orientations side by side. It can conduct under 5% as well along c as it does at best, so the coefficient there is of little use."]}, "run_times": {"this_property": ["r²SCAN+SOC single point with band energies, 3 runs (8 atoms, 64 k-points): from 9 s (bands at 40 k-points) to 17 s (bands at 64 k-points) on 16 vCPUs (AMD EPYC), summing to 36 s.", "r²SCAN+SOC single point with band energies (8 atoms, 64 k-points, bands at 125 k-points): 2.7 min on 4 vCPUs (Intel Xeon).", "BoltzTraP2, band interpolation and Boltzmann transport, 3 runs (8 atoms, 16 bands): from 20 s (263 irreducible k-points) to 34 s (183 irreducible k-points) on 4 vCPUs (AMD EPYC), summing to 81 s.", "BoltzTraP2, band interpolation and search for valleys (8 atoms, 16 bands, 144 irreducible k-points): 3 s on 4 vCPUs (AMD EPYC).", "Together these used 26 vCPU-minutes."]}}